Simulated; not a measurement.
{"formula": "WO3", "space_group": "P2_1/c", "property": "a dopant's or impurity's charge states, levels and formation energy", "of": {"defect": "interstitial Na"}, "series": ["Guests between the atoms in WO3 (P2_1/c)", "Na between the atoms in different crystals"], "results": {"r²SCAN": {"method": {"name": "r²SCAN supercell at one k-point, searched from several starting structures in PBEsol, corrected for its size, and set against HSE06's band edges, with the energies of the states that are stable or nearly so from a larger supercell of 160 atoms", "program": "VASP 6.6.1 for the supercells and the alignment of the band edges, and our DFT code for the host's permittivities, gap in HSE06 and competing phases, with our own scripts for the search, the relaxations and the size correction", "known_error": "As it's run here, against 10 measured levels of interstitials (all in Si or Ge), this method was 0.08 eV off on average, or 7% of the gap (18% at worst), where guessing mid-gap is 27% off. Any that it didn't find in the gap (2) count as at its edge. That passed our mark. The tests of the method as it's run here weren't blind: the calculation, and our rules for which values count, were refined after results on those cases had been seen, though nothing was fitted to them. Formation energies were checked only for 8 interstitial 3d metals in Si, and were 0.43 eV (16%) from measured ones on average, and mostly too low.", "formation_energies": "They are VASP's, all raised by 0.04 eV, which is our DFT code's difference from it on single points at a charge of +1, each with its own elements. That is because VASP's PAW files here are lighter."}, "values": {"host_band_gap_in_HSE06_eV": 3.1, "stable_charges": [1, 0], "transition_levels": [{"charges": "+1/0", "rests_on": "a hydrogen-like model with r²SCAN's band mass", "above_valence_band_eV": 3.09, "below_conduction_band_eV": 0.01, "kind": "shallow donor"}], "formation_energy_with_fermi_level_at_valence_band_top_eV": {"+1": -2.63, "0": 0.47}, "formation_energy_with_fermi_level_in_mid_gap_eV": -1.07, "growth_for_these_energies": {"favours_the_defect": "most", "chemical_potentials_from_elements_at_0_K_eV": {"Na": -2.71}, "in_equilibrium_with": ["solid NaW₁₀O₃₀ from the Materials Project"]}}, "bader_charges": {"method": "Bader's partition of r²SCAN's density in our DFT code, on VASP's structures and spins, in units of e. They are usually much smaller than formal charges.", "by_the_cell's_charge": {"+1": {"guest": 0.89, "nearest_neighbours": [{"element": "O", "count": 9, "mean_charge": -1.1, "in_the_perfect_crystal": -1.06}]}}}, "second_code": {"method": "Our DFT code repeated the stable states in r²SCAN as single points on VASP's structures and spins, with its own PAW files and its own energies of the elements. It then searched each for a lower electronic state, with the spin free and the atoms held. The structures, the band edges, any change in a larger supercell and any hydrogen-like estimate are taken from the first calculation, so those aren't checked.", "formation_energy_from_the_elements_in_mid_gap": {"VASP_eV": -3.83, "dft_eV": -3.79, "difference_as_percent": 1.1}, "search_by_charge": {"+1": "It found no state more than 0.05 eV lower."}}}, "HSE06": {"method": {"name": "HSE06 supercell at one k-point, with the atoms relaxed from where r²SCAN left them after a search in PBEsol, and corrected for its size, with r²SCAN's changes of energy in a larger supercell of 160 atoms", "program": "Our DFT code, after the semilocal runs in VASP 6.6.1, with our own scripts for the search, the relaxations and the size correction", "known_error": "As it's run here, against 9 measured levels of interstitials (all in Si or Ge), this method was 0.13 eV off on average, or 12% of the gap (28% at worst), where guessing mid-gap is 26% off. Any that it didn't find in the gap (2) count as at its edge. That missed our pass mark, since it lacked over a fifth of the levels. It gave no value for 1 more. The tests of the method as it's run here weren't blind: the calculation, and our rules for which values count, were refined after results on those cases had been seen, though nothing was fitted to them."}, "values": {"host_band_gap_eV": 3.17, "stable_charges": [1, 0], "transition_levels": [{"charges": "+1/0", "above_valence_band_eV": 2.99, "below_conduction_band_eV": 0.18, "doubt": "One of its states may have a widely spread carrier, so it is less sure"}]}}, "DD-RSH-CAM": {"method": {"name": "DD-RSH-CAM supercell at one k-point, with the atoms relaxed from where r²SCAN left them after a search in PBEsol, and corrected for its size, with r²SCAN's changes of energy in a larger supercell of 160 atoms", "program": "Our DFT code, after the semilocal runs in VASP 6.6.1, with our own scripts for the search, the relaxations and the size correction", "known_error": "As it's run here, against 9 measured levels of interstitials (all in Si or Ge), this method was 0.23 eV off on average, or 20% of the gap (54% at worst), and mostly too high, where guessing mid-gap is 26% off. Any that it didn't find in the gap (2) count as at its edge. That missed our pass mark, since it lacked over a fifth of the levels. It gave no value for 1 more. The tests of the method as it's run here weren't blind: the calculation, and our rules for which values count, were refined after results on those cases had been seen, though nothing was fitted to them."}, "values": {"host_band_gap_eV": 3.86, "stable_charges": [1, 0], "transition_levels": [{"charges": "+1/0", "above_valence_band_eV": 3.42, "below_conduction_band_eV": 0.44, "doubt": "One of its states may have a widely spread carrier, so it is less sure"}]}}}, "agreement": "The functionals r²SCAN, HSE06 and DD-RSH-CAM agree that this defect can turn positive (a donor level), and that it is stable at a charge of +1 and 0. A level counts here however deep it is, and needn't dope the crystal. The one level that can be compared is (+1/0): r²SCAN, HSE06 and DD-RSH-CAM put it 100%, 94% and 89% of the way up their gaps, and differ by 11% of the gap. In r²SCAN it is taken as shallow, with a hydrogen-like model's depth. These results aren't independent: the hybrids start from r²SCAN's structures and spins, or from each other's, and try no other charge, and r²SCAN takes HSE06's band edges.", "formation_energy_from_the_elements_in_mid_gap": {"about": "The guest comes from its element at 0 K, and any atom that it replaces returns to its own, so no compound limits their chemical potentials. The Fermi level is in the middle of HSE06's gap, and each method has its own lowest charge there. The elements have r²SCAN's structures and magnetic orders in each method, but for weak moments and moves worth under 0.05 eV, and any change that r²SCAN found in a larger supercell is added in each. Unless it's noted otherwise, the r²SCAN and rev-vdW-DF2 values are VASP's, shifted by our DFT code's difference from it on single points in r²SCAN. The HSE06 value comes from the same code and supercells as its levels, with no dispersion forces. The rev-vdW-DF2 value comes from single points in VASP on r²SCAN's structures and spins, at each charge within 0.5 eV of the lowest in r²SCAN. HSE06's and rev-vdW-DF2's formation energies haven't been checked against measurements.", "r²SCAN": {"program": "VASP, shifted towards our DFT code", "charge": 1, "energy_eV": -3.79}, "HSE06": {"program": "our DFT code", "charge": 1, "energy_eV": -3.54, "by_charge_with_fermi_level_at_valence_band_top_eV": {"+1": -5.12, "0": -2.13}}, "rev-vdW-DF2": {"program": "VASP, shifted towards our DFT code", "charge": 1, "energy_eV": -3.63}, "agreement": {"on_the_sign": "they agree", "spread_eV": 0.25, "spread_as_percent_of_the_mean_size": 7}}, "explaining_quantities": {"about": "These are for the first supercell, and the charges that came out stable, except those whose energy is only an estimate. Each functional relaxes from the last one's structure, and stops once it's predicted to gain under 8 meV more (16 in r²SCAN, after its first step), so distances may be a few hundredths of an Å off its own minimum, or still the last one's. One k-point can split bonds that should be equal, by as much as 6% for a soft centre in a narrow gap, and so a splitting of that size doesn't show a real distortion. A guest's move off its site may be false too. Orbitals are Kohn–Sham ones at the supercell's one k-point, which misses the band edges, and count from that functional's own valence-band top with no correction for the cell's charge, so they aren't transition levels. The nearest atoms needn't all be bonded.", "host_band_edges_on_r²SCAN's_structure_with_the_mean_potentials_aligned": {"r²SCAN": {"valence_band_top_eV": 0.0, "conduction_band_bottom_eV": 2.1}, "HSE06": {"valence_band_top_eV": -0.67, "conduction_band_bottom_eV": 2.43}}, "host_static_permittivity_in_r²SCAN_principal_values": [10.3, 37.6, 60.6], "r²SCAN": {"moments_and_shares": "within VASP's atomic spheres", "by_charge": {"+1": {"nearest_atoms_Å": {"O": [2.3, 2.31, 2.32, 2.58, 2.63, 2.66, 2.66, 2.67, 2.8, 2.87]}, "largest_move_of_a_host_atom_Å": 0.18, "the_cell's_moment_μB": 0, "highest_filled_orbital": {"eV": -0.15, "percent_on_the_guest": 0}, "lowest_empty_orbital": {"eV": 2.51, "percent_on_the_guest": 0}}}}, "HSE06": {"moments_and_shares": "Hirshfeld's and Voronoi's, in our DFT code", "by_charge": {"+1": {"nearest_atoms_Å": {"O": [2.34, 2.34, 2.35, 2.56, 2.65, 2.66, 2.66, 2.7, 2.74, 2.81]}, "largest_move_of_a_host_atom_Å": 0.21, "the_cell's_moment_μB": 0, "highest_filled_orbital": {"eV": -0.14, "percent_on_the_guest": 0}, "lowest_empty_orbital": {"eV": 3.59, "percent_on_the_guest": 0}}, "0": {"nearest_atoms_Å": {"O": [2.34, 2.34, 2.39, 2.58, 2.62, 2.64, 2.66, 2.7, 2.77, 2.85, 2.88]}, "largest_move_of_a_host_atom_Å": 0.23, "the_cell's_moment_μB": 1, "moment_on_the_guest_μB": 0.0, "highest_filled_orbital": {"eV": 2.56, "percent_on_the_guest": 0}, "lowest_empty_orbital": {"eV": 3.29, "percent_on_the_guest": 0}}}}, "DD-RSH-CAM": {"moments_and_shares": "Hirshfeld's and Voronoi's, in our DFT code", "by_charge": {"+1": {"nearest_atoms_Å": {"O": [2.39, 2.4, 2.42, 2.56, 2.63, 2.66, 2.66, 2.69, 2.74, 2.75, 2.89, 2.96]}, "largest_move_of_a_host_atom_Å": 0.2, "the_cell's_moment_μB": 0, "highest_filled_orbital": {"eV": -0.18, "percent_on_the_guest": 0}, "lowest_empty_orbital": {"eV": 4.32, "percent_on_the_guest": 0}}, "0": {"nearest_atoms_Å": {"O": [2.39, 2.41, 2.47, 2.55, 2.62, 2.62, 2.63, 2.7, 2.77, 2.78, 2.79, 2.95]}, "largest_move_of_a_host_atom_Å": 0.22, "the_cell's_moment_μB": 1, "moment_on_the_guest_μB": 0.0, "highest_filled_orbital": {"eV": 2.73, "percent_on_the_guest": 0}, "lowest_empty_orbital": {"eV": 4.01, "percent_on_the_guest": 0}}}}}, "structure": {"host": {"relaxed_in": "r²SCAN", "relaxed_by": "our DFT code", "cell": {"a": 5.285, "b": 5.195, "c": 7.74, "beta": 91.36}, "sites": [["W", "4e", 0.2458, 0.2352, 0.2141], ["O", "4e", 0.0393, 0.5369, 0.2825], ["O", "4e", 0.2482, 0.1853, 0.494], ["O", "4e", 0.469, 0.5314, 0.7175]], "starting_structure": "a calculated one from the Materials Project"}, "defect_in_r²SCAN": {"supercell_vectors_Å": [[0.0, -10.39, 0.0], [10.571, 0.0, 0.012], [5.093, -5.195, 7.743]], "the_16_nearest_atoms_from_the_guest_by_charge_Å": {"+1": [["O", 0.08, 2.3, 0.0], ["O", 1.13, -1.05, 1.72], ["O", -1.04, -1.11, -1.76], ["O", -2.56, 0.33, -0.05], ["O", -1.08, 1.12, 2.13], ["O", 2.64, 0.32, -0.03], ["O", -1.46, -1.43, 1.71], ["O", 1.15, 1.06, -2.16], ["O", 1.62, -1.5, -1.71], ["O", 0.07, -2.87, 0.02], ["O", -1.43, 1.52, -2.21], ["O", 1.59, 1.57, 2.17], ["W", 0.21, -2.65, -1.73], ["W", 2.69, -0.08, 1.69], ["W", -2.76, 0.05, 1.68], ["W", 0.12, 2.75, -1.72]]}}}, "notes": {"on all the methods": ["Charges from +1 to −1 were calculated, in a supercell of 64 atoms whose images lie 10.4 Å apart. There, at one mean-value k-point, away from Γ, VASP relaxed 26 defect structures with PBEsol, and then, with r²SCAN, the best at each charge that the defect held. A relaxation stops, often at its first step in the second functional, once it is predicted to gain under 4 meV more in the first or 8 meV in the second (16 after its first step), and that gain is counted. One that runs out of steps may have up to 50 meV left. The size correction (after Kumagai and Oba) uses a static permittivity of 10 to 61 by axis. Of the structures in PBEsol, 12 began from random places, at a charge of +1. Where PBEsol left other forms near the best there, the lowest few were relaxed in r²SCAN too. That stage found no clearly lower state that is counted.", "Only its likeliest places and some random ones were calculated, so a lower one may have been missed.", "A guest that takes a host atom's site, and leaves that atom between the others, can count as this defect too, but the search often misses such forms. The values aren't compared with those of the two as separate defects, which may cost less.", "Only the nearest neighbours are listed, so longer bonds may be left out.", "Every value leaves out spin–orbit coupling, which in r²SCAN narrows the host's gap by 0.05 eV (2%).", "The host was relaxed with its symmetry kept. On a coarser k-mesh that both codes took, VASP's gap with the supercell's PAW files differs from our DFT code's in HSE06 by −0.182 eV (−5.9%), and in DD-RSH-CAM by −0.275 eV (−7.0%). The conduction-band bottom is set by our DFT code's gap, so depths below it from VASP's cells would change by as much against VASP's own.", "DD-RSH-CAM's share of exact exchange comes from the electronic permittivity in r²SCAN, and wasn't made self-consistent. Fitted to the screening in the random-phase approximation on r²SCAN's bands, its inverse range is 1.33 Å⁻¹.", "The search can still miss a lower structure. In 91 settled defects of a random sample, twelve further random starting structures at each charge that they held lowered the least energy at some Fermi level by over 0.1 eV in 11, in r²SCAN's first supercell. The median of those falls was 0.4 eV (17% of the gap), and the largest 1.9 eV. Counting unstable charges too, 27 of 424 states fell by over 0.1 eV. This record's values include no such further random structures.", "To scale any error here, 0.1 eV is 3.2% of this crystal's gap in HSE06. The tests and other runs of ours that the methods' notes cite mostly used earlier builds of the programs."], "on r²SCAN": ["Aligned by the mean electrostatic potential, HSE06's valence-band top lies 0.67 eV below r²SCAN's, and its conduction-band bottom 0.33 eV above r²SCAN's, whose gap is 2.10 eV with the supercell's settings. Unless it is said below, a deep level stays put while those edges move, so its depth changes by that edge's shift.", "With r²SCAN, VASP also relaxed the states that are stable or nearly so in a larger supercell, of 160 atoms whose images lie 13.9 Å apart, and corrected them likewise. That changed their energies by +0.10 eV at +1. The results include those changes, while the structures are the first cell's. Any other charge takes the change of the nearest one that was repeated. Counting from the valence-band top, the first cell alone gave (+1/0) shallow, about 0.013 eV from the conduction-band bottom by a hydrogen-like model.", "The level (+1/0) is shallow: no deeper state of its electron was found by a search that began in PBEsol, and a hydrogen-like model with a calculated band mass of 0.77 free-electron masses binds it by roughly 0.013 eV.", "At a charge of +1, it has 9 O at 2.30 to 2.80 Å.", "From its element at 0 K, whatever else that would form, it costs 2.71 eV less.", "O₂ is taken as no richer than at 1000 K and 1 bar, and all else is at 0 K. With the Fermi level less than 2.63 eV above the valence-band top its energy is below zero, so it would form until it had pushed the Fermi level back.", "In such a compound of W, HSE06's gap may be too wide as well as too narrow, and the levels' depths err with it. The edges' error also passes into the formation energies of charged states, and of those with a shallow or localised carrier.", "The chemical potentials rest on energies at 0 K in r²SCAN, by our DFT code, of the elements, the host and any competing phases, each relaxed within its symmetry and searched for lower magnetic states in small cells. Those phases were picked from lists of known and predicted crystals by earlier calculations and learned potentials' estimates, so one may have been missed. Unmeasured cells that seem to be only the host with a little of the guest weren't counted.", "The potentials depend on a compound of which our lists have no measured structure. If it isn't really so stable, the defect would usually cost less."], "on HSE06": ["Our DFT code then relaxed the perfect cell and two of the defect's structures in HSE06, on the same lattice. The perfect cell's atoms moved by up to 0.07 Å, which gained 0.29 eV, and the defect's structures were given the same moves beforehand. The valence-band top and the gap of 3.17 eV are HSE06's by our DFT code for the crystal's own cell, whose atoms were relaxed likewise, but on a k-mesh and with its symmetry kept. That widened the gap by 0.06 eV.", "A carrier that is widely spread in r²SCAN isn't shown to be localised in the hybrid. Such an electron's level is less sure.", "At each structure's end our DFT code searched for a lower electronic state, with the net spin free. The atoms were held in that search, so it can miss a state that is lower only once they have moved. For the states that count it found none more than 0.03 eV lower.", "With r²SCAN, VASP also relaxed the states that are stable or nearly so in a larger supercell, of 160 atoms whose images lie 13.9 Å apart, and corrected them likewise. That changed their energies by +0.10 eV at +1. HSE06 wasn't run in that cell, and its energies at those charges are given the same changes. Any other charge takes the change of the nearest one that was repeated.", "As the Fermi level rises through the gap, the defect's charge goes from +1 to 0. (+1/0) lies 2.99 eV above the valence-band top and 0.18 eV below the conduction-band bottom. No negative state was found to be stable in the gap.", "Counting from the valence-band top, the study from r²SCAN's energies, in HSE06's gap of 3.10 eV on r²SCAN's structure, has (+1/0) shallow, about 0.013 eV from the conduction-band bottom by a hydrogen-like model.", "At a charge of +1, it has 10 O at 2.34 to 2.81 Å. At a charge of 0, with one unpaired electron and 84% of the atoms' spin on eight W, it has 10 O at 2.34 to 2.85 Å.", "The defect's own relaxation in HSE06 gained 0.06 eV at +1 and 0.21 eV at 0.", "The following capture's numbers are only for information, and aren't settled, since a carrier has a wide orbital, which so small a cell confines. At a charge of 0 the defect can capture a hole from the valence-band top, which frees 2.99 eV. The atoms then move, by 4.7 amu^½ Å in mass-weighted distance, and give 0.47 eV to phonons, so the emission peaks at 2.51 eV. Of that relaxation, 0.18 eV is the correction for the cell's size, mostly for the ions' polarisation beyond it. The motion and its forces are only those within the cell. By the forces that set off that motion, the phonons' mean energy is 35 meV, and so the Huang–Rhys factor is 13. That makes the band 0.30 eV wide at half its height in the cold, and 0.40 eV at 300 K. The two states' parabolas cross 3.3 eV up, which is the classical barrier to capture without light. Any error in HSE06's gap passes into these energies.", "In such a compound of W, HSE06's gap may be too wide as well as too narrow, and the levels' depths err with it."], "on DD-RSH-CAM": ["Our DFT code then relaxed the perfect cell and two of the defect's structures in DD-RSH-CAM, on the same lattice. The perfect cell's atoms moved by up to 0.17 Å, which gained 1.22 eV, and the defect's structures were given the same moves beforehand. The valence-band top and the gap of 3.86 eV are DD-RSH-CAM's by our DFT code for the crystal's own cell, whose atoms were relaxed likewise, but on a k-mesh and with its symmetry kept. That narrowed the gap by 0.04 eV. DD-RSH-CAM's share of exact exchange falls from 100% at short range to 19% at long range, which is the inverse of the crystal's electronic permittivity, and is half way between at 0.4 Å. Where a band edge is made of d levels whose shell isn't full, DD-RSH-CAM's gap can be far too wide: by 1 to 3 eV in the monoxides from MnO to NiO (Liu et al., 2020, J. Phys.: Condens. Matter 32, 015502). In our tests it is 0.7 eV too wide in TiO₂, whose shell is empty, and in LiCoO₂, whose cobalt has no moment, it is 6.5 eV where HSE06 gives 4.2.", "A carrier that is widely spread in r²SCAN isn't shown to be localised in the hybrid. Such an electron's level is less sure.", "At each structure's end our DFT code searched for a lower electronic state, with the net spin free. The atoms were held in that search, so it can miss a state that is lower only once they have moved. For the states that count it found none more than 0.03 eV lower.", "With r²SCAN, VASP also relaxed the states that are stable or nearly so in a larger supercell, of 160 atoms whose images lie 13.9 Å apart, and corrected them likewise. That changed their energies by +0.10 eV at +1. DD-RSH-CAM wasn't run in that cell, and its energies at those charges are given the same changes. Any other charge takes the change of the nearest one that was repeated.", "As the Fermi level rises through the gap, the defect's charge goes from +1 to 0. (+1/0) lies 3.42 eV above the valence-band top and 0.44 eV below the conduction-band bottom. No negative state was found to be stable in the gap.", "Counting from the valence-band top, the study from r²SCAN's energies, in HSE06's gap of 3.1 eV, has (+1/0) shallow, about 0.013 eV from the conduction-band bottom by a hydrogen-like model.", "At a charge of +1, it has 11 O at 2.39 to 2.89 Å. At a charge of 0, with one unpaired electron and 82% of the atoms' spin on eight W, it has 11 O at 2.39 to 2.79 Å.", "The defect's own relaxation in DD-RSH-CAM gained 0.12 eV at +1 and 0.25 eV at 0.", "The following capture's numbers are only for information, and aren't settled, since a carrier has a wide orbital, which so small a cell confines. At a charge of 0 the defect can capture a hole from the valence-band top, which frees 3.42 eV. The atoms then move, by 4.6 amu^½ Å in mass-weighted distance, and give 0.48 eV to phonons, so the emission peaks at 2.94 eV. Of that relaxation, 0.18 eV is the correction for the cell's size, mostly for the ions' polarisation beyond it. The motion and its forces are only those within the cell. By the forces that set off that motion, the phonons' mean energy is 40 meV, and so the Huang–Rhys factor is 12. That makes the band 0.33 eV wide at half its height in the cold, and 0.41 eV at 300 K. The two states' parabolas cross 4.5 eV up, which is the classical barrier to capture without light. Any error in DD-RSH-CAM's gap passes into these energies."]}, "run_times": ["HSE06 single point, with a search for lower states, in our DFT code, 2 runs (64 to 65 atoms): 370 to 491 s each on 8 vCPUs (Intel Xeon).", "HSE06 relaxation, with a search for lower states, in our DFT code, 3 runs (64 to 65 atoms): 352 to 1,907 s each on 8 vCPUs (AMD EPYC, Intel Xeon).", "HSE06 band edges of the host in our DFT code (16 atoms): 20 s on 16 vCPUs (AMD EPYC).", "HSE06 relaxation of the host's own cell in our DFT code (16 atoms): 77 s on 8 vCPUs (AMD EPYC).", "HSE06 band edges of the host in our DFT code (16 atoms): 58 s on 8 vCPUs (Intel Xeon).", "DD-RSH-CAM single point, with a search for lower states, in our DFT code, 2 runs (64 to 65 atoms): 134 to 425 s each on 8 vCPUs (AMD EPYC).", "DD-RSH-CAM relaxation, with a search for lower states, in our DFT code, 3 runs (64 to 65 atoms): 945 to 2,304 s each on 8 vCPUs (AMD EPYC, Intel Xeon).", "DD-RSH-CAM band edges of the host in our DFT code (16 atoms): 30 s on 16 vCPUs (AMD EPYC).", "DD-RSH-CAM relaxation of the host's own cell in our DFT code (16 atoms): 395 s on 8 vCPUs (Intel Xeon).", "DD-RSH-CAM band edges of the host in our DFT code (16 atoms): 154 s on 8 vCPUs (Intel Xeon).", "HSE06 single point of a reference in our DFT code (1 atoms): 18 s on 8 vCPUs (AMD EPYC).", "r²SCAN single point, with a search for lower states, in our DFT code, 2 runs (64 to 65 atoms): 42 to 66 s each on 8 vCPUs (AMD EPYC, Intel Xeon).", "r²SCAN single point of a reference in our DFT code (1 atoms): 4 s on 8 vCPUs (AMD EPYC)."]}